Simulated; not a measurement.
{"material": "amorphous Al₀.₅Sn₀.₅O₁.₀₇N₀.₄₆ on Si", "family": "amorphous insulators on silicon, germanium and other cubic channels", "design": {"channel": "Si", "host": "Al", "guest": "Sn", "share": 0.5, "nitrogen": 0.3}, "what": "one periodic stack of amorphous Al₀.₅Sn₀.₅O₁.₀₇N₀.₄₆ and Si(001), with two interfaces", "formula": "Al27Sn27N29O67Si88", "method": "A stack is periodic, with two abrupt interfaces on Si(001), and has no native oxide, interlayer, hydrogen or fixed charge. The insulator has just enough extra anions to take the electrons of the faces' cut bonds. The insulator was melted and quenched between the faces by the learned potential PET-MAD, with every mass set to 25 u, under restraints that keep the channel whole, its back bonds free of anions, the anions apart and the film unpolarised. Then r²SCAN relaxed it for up to about eight steps at one k-point, with the channel's inner planes held, and lined up the two sides by the potentials at their atoms. The insulator's edges are medians over 6 cells of the glass alone, which PET-MAD quenched and r²SCAN relaxed. They are from PBE0 with 1/ε∞ of exact exchange, in one snapshot of PET-MAD's zero-point and 300 K vibrations. The channel's edges are HSE06's at r²SCAN's lattice, with the valence edge raised as spin–orbit coupling raises r²SCAN's. The code is our DFT code, but for the channel's lattice and spin–orbit shift and the glass's ε∞, which are VASP's.", "check_against_measurements": {"summary": "This method failed its check, against internal photoemission from one group on 12 channels and photoemission from seven groups on silicon. Between channels, a change in the insulator's conduction edge over the channel's valence edge was 0.68 eV off (root mean square), where 0.5 was allowed and predicting no change gives 0.70. A change of insulator was 0.69 eV off for electrons, against 0.64, and 0.87 for holes, against 0.92. Without silica, both were about twice as far off as predicting no change. Against internal photoemission, the conduction edges of insulators other than silica lay 0.5 eV too low on silicon, on average, and 0.5 eV too high on germanium. Barriers for holes were 0.7 eV too high on average, and Al₂O₃'s and HfO₂'s on silicon 0.9 to 2.3 eV too high. Nine of the alloy channels weren't compared, SiGe among them. The channel's gap, which the barrier for electrons subtracts, is unchecked, as are the density, the permittivity and the bonds.", "properties": {}}, "caveats": ["The potential feels no long-range field, and it sets where the ions near the interface end up, and so the interface's dipole. Melting eight pairs again in r²SCAN moved their mean barriers by up to 0.7 eV, and the standard errors leave that out.", "A stack has a gap if r²SCAN gives it over 0.3 eV at its one k-point. The others are averaged in, and the mean is unsound if they are the majority.", "By our own rule, a cell is partly crystallised if its cations' strongest Bragg peak is over half a perfect crystal's. Glassy ones have 0.15 to 0.4 of it, and some lie between.", "The hybrid's gaps of these glasses can miss those of real films by about 2 eV either way. Silica's is 9.9 eV against a measured 8.9 (Afanas'ev and Stesmans, 2000)."], "against_photoemission": "This very pair wasn't compared. In the check's Al₂O₃ on Si, the insulator's conduction edge over the channel's valence edge is 1.37 eV below the median of 4 series of measurements (whose values span 0.6 eV), and the barrier for holes is 1.87 eV above the median of 6 series of measurements (whose values span 1.0 eV). In the check's Al₂Hf₂O₇ on Si, the insulator's conduction edge over the channel's valence edge is 0.76 eV below one group's measured value, and the barrier for holes is 1.77 eV above one group's measured value. In the check's AlLaO₃ on Si, the insulator's conduction edge over the channel's valence edge is within 0.1 eV of one group's measured value, and the barrier for holes is 0.36 eV above what follows from that group's gap of the insulator. Nitrogen moves the valence edge, and this design may miss by another amount.", "this_stack": {"electron_barrier_ev": null, "hole_barrier_ev": null, "r2scan_gap_at_one_k_point_ev": 0.05}, "mean_of_all_stacks": {"electron_barrier_ev": null, "hole_barrier_ev": null, "percent_with_a_gap": 10.0}, "partly_crystallised": false, "strongest_bragg_peak_of_the_cations": 0.216, "mean_atom_of_the_channel_faces": {"bonds_to_insulator_anions": 2.062, "bonds_to_insulator_cations": 0.062, "bonds_along_the_face": 0.0, "share_with_under_four_bonds": 0.0}, "largest_force_left_ev_angstrom": 0.427, "quench_ps": 13.8, "structure_from_learned_potential": {"lattice_angstrom": [[10.88, 0.0, 0.0], [0.0, 10.88, 0.0], [0.0, 0.0, 32.864]], "sites_fractional": [["Si", 0.9813, 0.9868, 0.4113], ["Si", 0.2855, 0.2835, 0.4206], ["Si", 0.0106, 0.5059, 0.4243], ["Si", 0.2989, 0.7889, 0.4212], ["Si", 0.5047, 0.9951, 0.4017], ["Si", 0.7127, 0.1907, 0.4182], ["Si", 0.4855, 0.5009, 0.4097], ["Si", 0.7838, 0.7648, 0.4118], ["Si", 0.1271, 0.3769, 0.3781], ["Si", 0.3735, 0.1364, 0.3719], ["Si", 0.1384, 0.8787, 0.3769], ["Si", 0.3678, 0.6338, 0.371], ["Si", 0.6311, 0.3694, 0.3779], ["Si", 0.868, 0.1229, 0.3706], ["Si", 0.6329, 0.8608, 0.3678], ["Si", 0.8908, 0.6178, 0.3739], ["Si", 0.0012, 0.2536, 0.3337], ["Si", 0.2509, 0.0044, 0.332], ["Si", 0.0092, 0.7525, 0.3333], ["Si", 0.2441, 0.5, 0.3323], ["Si", 0.505, 0.2565, 0.3317], ["Si", 0.7493, 0.9978, 0.3289], ["Si", 0.4978, 0.7459, 0.329], ["Si", 0.7549, 0.4966, 0.334], ["Si", 0.125, 0.125, 0.2897], ["Si", 0.375, 0.375, 0.2897], ["Si", 0.125, 0.625, 0.2897], ["Si", 0.375, 0.875, 0.2897], ["Si", 0.625, 0.125, 0.2897], ["Si", 0.875, 0.375, 0.2897], ["Si", 0.625, 0.625, 0.2897], ["Si", 0.875, 0.875, 0.2897], ["Si", 0.0, 0.0, 0.2483], ["Si", 0.25, 0.25, 0.2483], ["Si", 0.0, 0.5, 0.2483], ["Si", 0.25, 0.75, 0.2483], ["Si", 0.5, 0.0, 0.2483], ["Si", 0.75, 0.25, 0.2483], ["Si", 0.5, 0.5, 0.2483], ["Si", 0.75, 0.75, 0.2483], ["Si", 0.125, 0.375, 0.2069], ["Si", 0.375, 0.125, 0.2069], ["Si", 0.125, 0.875, 0.2069], ["Si", 0.375, 0.625, 0.2069], ["Si", 0.625, 0.375, 0.2069], ["Si", 0.875, 0.125, 0.2069], ["Si", 0.625, 0.875, 0.2069], ["Si", 0.875, 0.625, 0.2069], ["Si", 0.0, 0.25, 0.1655], ["Si", 0.25, 0.0, 0.1655], ["Si", 0.0, 0.75, 0.1655], ["Si", 0.25, 0.5, 0.1655], ["Si", 0.5, 0.25, 0.1655], ["Si", 0.75, 0.0, 0.1655], ["Si", 0.5, 0.75, 0.1655], ["Si", 0.75, 0.5, 0.1655], ["Si", 0.125, 0.125, 0.1241], ["Si", 0.375, 0.375, 0.1241], ["Si", 0.125, 0.625, 0.1241], ["Si", 0.375, 0.875, 0.1241], ["Si", 0.625, 0.125, 0.1241], ["Si", 0.875, 0.375, 0.1241], ["Si", 0.625, 0.625, 0.1241], ["Si", 0.875, 0.875, 0.1241], ["Si", 0.9995, 0.0005, 0.0841], ["Si", 0.2491, 0.2548, 0.0797], ["Si", 0.0015, 0.4934, 0.0807], ["Si", 0.255, 0.7444, 0.0831], ["Si", 0.4946, 0.009, 0.0838], ["Si", 0.7512, 0.2505, 0.0807], ["Si", 0.5043, 0.4974, 0.0783], ["Si", 0.7498, 0.7447, 0.0824], ["Si", 0.1272, 0.3753, 0.0342], ["Si", 0.3815, 0.1364, 0.0383], ["Si", 0.1192, 0.8681, 0.0463], ["Si", 0.3763, 0.6246, 0.0372], ["Si", 0.6295, 0.3675, 0.0346], ["Si", 0.8831, 0.124, 0.0408], ["Si", 0.6216, 0.8797, 0.0469], ["Si", 0.8662, 0.6106, 0.0403], ["Si", 0.9868, 0.2508, 0.9928], ["Si", 0.2554, 0.9871, 0.0081], ["Si", 0.0135, 0.721, 0.0042], ["Si", 0.2374, 0.5234, 0.9893], ["Si", 0.5355, 0.2211, 0.9882], ["Si", 0.7387, 0.0088, 0.005], ["Si", 0.4748, 0.7929, 0.0022], ["Si", 0.7802, 0.4639, 0.9908], ["N", 0.693, 0.0098, 0.8798], ["N", 0.2845, 0.5734, 0.7443], ["N", 0.4477, 0.0641, 0.9107], ["N", 0.26, 0.8921, 0.554], ["N", 0.9861, 0.741, 0.954], ["O", 0.3386, 0.1547, 0.7369], ["O", 0.2047, 0.3272, 0.5518], ["O", 0.2594, 0.1747, 0.8103], ["O", 0.0217, 0.2524, 0.8503], ["O", 0.03, 0.7667, 0.6081], ["Sn", 0.4399, 0.1949, 0.7835], ["Al", 0.1007, 0.0299, 0.9277], ["O", 0.1219, 0.6451, 0.5452], ["O", 0.9614, 0.4601, 0.8982], ["Sn", 0.8713, 0.0798, 0.8643], ["Sn", 0.5979, 0.9674, 0.9342], ["O", 0.486, 0.0443, 0.8184], ["O", 0.6928, 0.3241, 0.557], ["Al", 0.0588, 0.8707, 0.6521], ["Al", 0.2119, 0.0184, 0.5882], ["Al", 0.7424, 0.1943, 0.7713], ["N", 0.6941, 0.8377, 0.7768], ["O", 0.6555, 0.5602, 0.6281], ["N", 0.8984, 0.2559, 0.6132], ["O", 0.8693, 0.7877, 0.8256], ["N", 0.5037, 0.5217, 0.8918], ["O", 0.4117, 0.8096, 0.782], ["O", 0.95, 0.4498, 0.5481], ["Sn", 0.2332, 0.6585, 0.6908], ["N", 0.7705, 0.5142, 0.8515], ["O", 0.0421, 0.5298, 0.725], ["Al", 0.1226, 0.5775, 0.7728], ["Sn", 0.6255, 0.6367, 0.49], ["O", 0.1998, 0.9156, 0.6301], ["Sn", 0.3712, 0.8778, 0.507], ["Al", 0.1957, 0.6197, 0.4941], ["O", 0.362, 0.8905, 0.9918], ["N", 0.5539, 0.7929, 0.9572], ["O", 0.2598, 0.2573, 0.4677], ["Sn", 0.0465, 0.8339, 0.8446], ["N", 0.9801, 0.0139, 0.6619], ["O", 0.794, 0.671, 0.5615], ["O", 0.7845, 0.2151, 0.4613], ["O", 0.7393, 0.5271, 0.9475], ["O", 0.8811, 0.8767, 0.4171], ["O", 0.8174, 0.7293, 0.6772], ["Al", 0.302, 0.3518, 0.5097], ["Sn", 0.1488, 0.5019, 0.8819], ["O", 0.0637, 0.174, 0.7527], ["O", 0.118, 0.3324, 0.6251], ["Al", 0.8421, 0.928, 0.7925], ["N", 0.4825, 0.8124, 0.8707], ["N", 0.6284, 0.9773, 0.6764], ["Sn", 0.7119, 0.2232, 0.6064], ["O", 0.3033, 0.5056, 0.5001], ["Sn", 0.7622, 0.6532, 0.8024], ["O", 0.0921, 0.4839, 0.819], ["N", 0.879, 0.3532, 0.974], ["O", 0.5694, 0.1009, 0.5909], ["O", 0.3926, 0.3888, 0.4214], ["Sn", 0.4578, 0.654, 0.7496], ["Al", 0.1853, 0.2192, 0.8564], ["O", 0.3187, 0.1395, 0.5873], ["N", 0.5847, 0.6871, 0.7022], ["O", 0.1826, 0.9493, 0.7537], ["Sn", 0.3872, 0.406, 0.9234], ["O", 0.5168, 0.2827, 0.9426], ["N", 0.5811, 0.8103, 0.6057], ["O", 0.7855, 0.9261, 0.965], ["O", 0.949, 0.3166, 0.697], ["O", 0.2035, 0.8695, 0.923], ["N", 0.1106, 0.744, 0.7864], ["O", 0.8109, 0.25, 0.8833], ["N", 0.2625, 0.355, 0.8794], ["Sn", 0.9182, 0.4005, 0.8291], ["N", 0.6666, 0.4526, 0.4882], ["Sn", 0.5649, 0.1451, 0.8691], ["Al", 0.6502, 0.6608, 0.5872], ["Al", 0.5761, 0.4152, 0.5356], ["O", 0.7522, 0.7215, 0.457], ["O", 0.795, 0.9984, 0.5064], ["Al", 0.9746, 0.3706, 0.6477], ["O", 0.9044, 0.9025, 0.7423], ["O", 0.0937, 0.683, 0.8782], ["N", 0.5526, 0.2827, 0.8264], ["Al", 0.1397, 0.7215, 0.9304], ["Sn", 0.0352, 0.282, 0.5678], ["N", 0.2285, 0.5722, 0.9364], ["Sn", 0.7114, 0.848, 0.7119], ["O", 0.8418, 0.3224, 0.7764], ["Sn", 0.5528, 0.8722, 0.818], ["N", 0.4597, 0.0436, 0.5109], ["O", 0.7901, 0.1285, 0.724], ["O", 0.9793, 0.9904, 0.8179], ["O", 0.922, 0.4195, 0.4503], ["Sn", 0.2142, 0.7518, 0.5902], ["O", 0.9671, 0.5361, 0.6382], ["O", 0.4068, 0.9004, 0.4255], ["O", 0.8155, 0.5137, 0.7017], ["O", 0.0104, 0.1922, 0.9439], ["Sn", 0.4722, 0.7562, 0.6532], ["Al", 0.6407, 0.9653, 0.6187], ["Al", 0.9041, 0.4306, 0.7369], ["O", 0.6415, 0.2462, 0.6602], ["O", 0.9378, 0.2317, 0.5178], ["Sn", 0.3026, 0.3307, 0.6117], ["Al", 0.7058, 0.5977, 0.6755], ["Al", 0.8911, 0.1096, 0.4863], ["O", 0.7688, 0.7258, 0.9034], ["N", 0.6125, 0.0706, 0.4315], ["Al", 0.452, 0.1428, 0.5561], ["N", 0.273, 0.7597, 0.471], ["O", 0.5164, 0.6063, 0.4422], ["Al", 0.871, 0.8369, 0.9301], ["Al", 0.9345, 0.0838, 0.6149], ["O", 0.8925, 0.5437, 0.78], ["O", 0.1356, 0.6336, 0.004], ["N", 0.0696, 0.7558, 0.6934], ["N", 0.3133, 0.6502, 0.6321], ["O", 0.1672, 0.051, 0.9754], ["Sn", 0.8314, 0.3821, 0.5023], ["Sn", 0.567, 0.6884, 0.9082], ["Sn", 0.3304, 0.9418, 0.8863], ["O", 0.2315, 0.8927, 0.8376], ["N", 0.9691, 0.9463, 0.899], ["N", 0.6315, 0.0973, 0.9799], ["O", 0.1929, 0.0885, 0.8879], ["Al", 0.9128, 0.3092, 0.9205], ["O", 0.3632, 0.7874, 0.702], ["O", 0.5559, 0.812, 0.4989], ["O", 0.0049, 0.0546, 0.454], ["Al", 0.825, 0.5691, 0.9042], ["O", 0.7735, 0.0794, 0.8065], ["Al", 0.254, 0.8406, 0.7876], ["Al", 0.2036, 0.1107, 0.7629], ["Al", 0.949, 0.6256, 0.6877], ["O", 0.0958, 0.5904, 0.4523], ["Sn", 0.9566, 0.6153, 0.5788], ["Sn", 0.6258, 0.9903, 0.4907], ["Sn", 0.9641, 0.1301, 0.7074], ["Al", 0.0561, 0.8416, 0.7433], ["O", 0.5936, 0.1945, 0.7471], ["O", 0.0635, 0.0904, 0.5801], ["O", 0.7837, 0.0367, 0.6032], ["N", 0.5837, 0.586, 0.7928], ["O", 0.3384, 0.4074, 0.9809], ["O", 0.5598, 0.5786, 0.5484], ["Al", 0.6434, 0.1347, 0.6976], ["O", 0.4484, 0.3068, 0.5357], ["Sn", 0.5841, 0.4626, 0.84]]}, "structure_after_r2scan": {"lattice_angstrom": [[10.88, 0.0, 0.0], [0.0, 10.88, 0.0], [0.0, 0.0, 32.864]], "sites_fractional": [["Si", 0.9749, 0.9887, 0.4129], ["Si", 0.281, 0.2855, 0.42], ["Si", 0.0018, 0.5092, 0.4223], ["Si", 0.2918, 0.7914, 0.4205], ["Si", 0.4989, 0.9959, 0.402], ["Si", 0.7057, 0.1931, 0.4175], ["Si", 0.4792, 0.5018, 0.4108], ["Si", 0.7782, 0.7679, 0.4129], ["Si", 0.124, 0.3794, 0.3778], ["Si", 0.3692, 0.1379, 0.3718], ["Si", 0.1329, 0.8815, 0.3773], ["Si", 0.3642, 0.636, 0.3712], ["Si", 0.6267, 0.3716, 0.3781], ["Si", 0.8647, 0.125, 0.3711], ["Si", 0.6295, 0.8624, 0.3684], ["Si", 0.8832, 0.6217, 0.3734], ["Si", 0.0001, 0.2531, 0.3336], ["Si", 0.2489, 0.0037, 0.3321], ["Si", 0.0069, 0.7529, 0.3335], ["Si", 0.2441, 0.5003, 0.3323], ["Si", 0.5032, 0.2559, 0.332], ["Si", 0.7487, 0.9973, 0.3296], ["Si", 0.4973, 0.7455, 0.3294], ["Si", 0.7518, 0.4965, 0.3337], ["Si", 0.125, 0.125, 0.2897], ["Si", 0.375, 0.375, 0.2897], ["Si", 0.125, 0.625, 0.2897], ["Si", 0.375, 0.875, 0.2897], ["Si", 0.625, 0.125, 0.2897], ["Si", 0.875, 0.375, 0.2897], ["Si", 0.625, 0.625, 0.2897], ["Si", 0.875, 0.875, 0.2897], ["Si", 0.0, 0.0, 0.2483], ["Si", 0.25, 0.25, 0.2483], ["Si", 0.0, 0.5, 0.2483], ["Si", 0.25, 0.75, 0.2483], ["Si", 0.5, 0.0, 0.2483], ["Si", 0.75, 0.25, 0.2483], ["Si", 0.5, 0.5, 0.2483], ["Si", 0.75, 0.75, 0.2483], ["Si", 0.125, 0.375, 0.2069], ["Si", 0.375, 0.125, 0.2069], ["Si", 0.125, 0.875, 0.2069], ["Si", 0.375, 0.625, 0.2069], ["Si", 0.625, 0.375, 0.2069], ["Si", 0.875, 0.125, 0.2069], ["Si", 0.625, 0.875, 0.2069], ["Si", 0.875, 0.625, 0.2069], ["Si", 0.0, 0.25, 0.1655], ["Si", 0.25, 0.0, 0.1655], ["Si", 0.0, 0.75, 0.1655], ["Si", 0.25, 0.5, 0.1655], ["Si", 0.5, 0.25, 0.1655], ["Si", 0.75, 0.0, 0.1655], ["Si", 0.5, 0.75, 0.1655], ["Si", 0.75, 0.5, 0.1655], ["Si", 0.125, 0.125, 0.1241], ["Si", 0.375, 0.375, 0.1241], ["Si", 0.125, 0.625, 0.1241], ["Si", 0.375, 0.875, 0.1241], ["Si", 0.625, 0.125, 0.1241], ["Si", 0.875, 0.375, 0.1241], ["Si", 0.625, 0.625, 0.1241], ["Si", 0.875, 0.875, 0.1241], ["Si", 0.0035, 0.9948, 0.0838], ["Si", 0.2553, 0.2506, 0.0818], ["Si", 0.997, 0.4984, 0.0815], ["Si", 0.2604, 0.7412, 0.0831], ["Si", 0.4982, 0.0052, 0.0844], ["Si", 0.7533, 0.2506, 0.0817], ["Si", 0.5017, 0.4996, 0.0777], ["Si", 0.7496, 0.746, 0.0826], ["Si", 0.1062, 0.3504, 0.0421], ["Si", 0.3807, 0.1308, 0.0405], ["Si", 0.1257, 0.8615, 0.0464], ["Si", 0.3857, 0.6354, 0.0334], ["Si", 0.6312, 0.3697, 0.0366], ["Si", 0.8861, 0.1233, 0.0422], ["Si", 0.6279, 0.8827, 0.0458], ["Si", 0.8646, 0.6156, 0.0392], ["Si", 0.9822, 0.2506, 0.9926], ["Si", 0.2542, 0.9878, 0.0091], ["Si", 0.0262, 0.7112, 0.0055], ["Si", 0.2471, 0.559, 0.9817], ["Si", 0.5309, 0.2201, 0.9959], ["Si", 0.7411, 0.013, 0.0049], ["Si", 0.4821, 0.8046, 0.0], ["Si", 0.7761, 0.4683, 0.9925], ["N", 0.7122, 0.022, 0.8829], ["N", 0.2556, 0.5789, 0.7428], ["N", 0.4624, 0.0862, 0.9004], ["N", 0.2507, 0.897, 0.5536], ["N", 0.0135, 0.7672, 0.9582], ["O", 0.3193, 0.1656, 0.7337], ["O", 0.1864, 0.332, 0.5496], ["O", 0.252, 0.186, 0.8082], ["O", 0.017, 0.2531, 0.8468], ["O", 0.0068, 0.7711, 0.6063], ["Sn", 0.4266, 0.1989, 0.7791], ["Al", 0.1159, 0.0378, 0.9269], ["O", 0.1004, 0.6516, 0.5432], ["O", 0.9607, 0.4764, 0.9018], ["Sn", 0.8837, 0.096, 0.8674], ["Sn", 0.5987, 0.9863, 0.9323], ["O", 0.4795, 0.0387, 0.8108], ["O", 0.6746, 0.3266, 0.5551], ["Al", 0.0361, 0.8776, 0.6496], ["Al", 0.1955, 0.0243, 0.5866], ["Al", 0.7104, 0.2167, 0.7718], ["N", 0.6839, 0.8471, 0.7713], ["O", 0.6336, 0.5639, 0.6269], ["N", 0.881, 0.2607, 0.6114], ["O", 0.8533, 0.8069, 0.8229], ["N", 0.493, 0.5129, 0.8929], ["O", 0.3887, 0.8055, 0.7763], ["O", 0.9299, 0.4562, 0.5471], ["Sn", 0.2053, 0.6625, 0.6888], ["N", 0.7641, 0.5225, 0.851], ["O", 0.0221, 0.5364, 0.721], ["Al", 0.0847, 0.5877, 0.7724], ["Sn", 0.6146, 0.6427, 0.4897], ["O", 0.1783, 0.9185, 0.6277], ["Sn", 0.3588, 0.8836, 0.5051], ["Al", 0.1793, 0.6264, 0.4919], ["O", 0.3625, 0.8949, 0.992], ["N", 0.5498, 0.807, 0.9525], ["O", 0.2449, 0.2578, 0.4666], ["Sn", 0.0319, 0.8499, 0.8417], ["N", 0.9653, 0.0237, 0.6611], ["O", 0.7725, 0.6779, 0.5604], ["O", 0.7741, 0.2189, 0.4613], ["O", 0.7388, 0.526, 0.9481], ["O", 0.8745, 0.8798, 0.4199], ["O", 0.7897, 0.7347, 0.677], ["Al", 0.2845, 0.3563, 0.5075], ["Sn", 0.143, 0.5258, 0.8823], ["O", 0.0463, 0.1871, 0.7519], ["O", 0.1003, 0.3452, 0.6231], ["Al", 0.8222, 0.9498, 0.7904], ["N", 0.4682, 0.8246, 0.8657], ["N", 0.6069, 0.9893, 0.6744], ["Sn", 0.6954, 0.2266, 0.6038], ["O", 0.2835, 0.5104, 0.4994], ["Sn", 0.7585, 0.6607, 0.8017], ["O", 0.0797, 0.4961, 0.8214], ["N", 0.876, 0.3559, 0.9777], ["O", 0.5505, 0.1058, 0.5897], ["O", 0.3899, 0.3888, 0.4248], ["Sn", 0.4339, 0.6417, 0.7477], ["Al", 0.1793, 0.2351, 0.8541], ["O", 0.302, 0.1456, 0.5859], ["N", 0.5544, 0.6868, 0.6999], ["O", 0.168, 0.9612, 0.7511], ["Sn", 0.3762, 0.3923, 0.9244], ["O", 0.4937, 0.2889, 0.9538], ["N", 0.5607, 0.8133, 0.6058], ["O", 0.7922, 0.9355, 0.9654], ["O", 0.9288, 0.3196, 0.6956], ["O", 0.2222, 0.8977, 0.9198], ["N", 0.0904, 0.7573, 0.7843], ["O", 0.8183, 0.2706, 0.8835], ["N", 0.2463, 0.3714, 0.8801], ["Sn", 0.9086, 0.4018, 0.8299], ["N", 0.6547, 0.4589, 0.488], ["Sn", 0.5888, 0.1306, 0.8548], ["Al", 0.6288, 0.664, 0.5858], ["Al", 0.5598, 0.4189, 0.5336], ["O", 0.7469, 0.7228, 0.4582], ["O", 0.7803, 0.009, 0.5091], ["Al", 0.9555, 0.3744, 0.6464], ["O", 0.9009, 0.9394, 0.7422], ["O", 0.0922, 0.7064, 0.8767], ["N", 0.5681, 0.2836, 0.8171], ["Al", 0.1499, 0.756, 0.9261], ["Sn", 0.0174, 0.2895, 0.5667], ["N", 0.2412, 0.6141, 0.9329], ["Sn", 0.6726, 0.8503, 0.7078], ["O", 0.8243, 0.3364, 0.7764], ["Sn", 0.5346, 0.8535, 0.8098], ["N", 0.4468, 0.0484, 0.5097], ["O", 0.7673, 0.1446, 0.7252], ["O", 0.9586, 0.0097, 0.8179], ["O", 0.914, 0.4215, 0.4487], ["Sn", 0.1913, 0.757, 0.5874], ["O", 0.939, 0.5413, 0.6371], ["O", 0.4015, 0.902, 0.4264], ["O", 0.7904, 0.5226, 0.7038], ["O", 0.0128, 0.2063, 0.9443], ["Sn", 0.4415, 0.7533, 0.6491], ["Al", 0.6188, 0.9716, 0.6169], ["Al", 0.8886, 0.4329, 0.7345], ["O", 0.63, 0.2576, 0.6577], ["O", 0.9255, 0.2385, 0.5167], ["Sn", 0.2843, 0.3411, 0.6076], ["Al", 0.6816, 0.5997, 0.6747], ["Al", 0.8803, 0.1129, 0.4866], ["O", 0.7989, 0.7356, 0.9061], ["N", 0.6053, 0.0737, 0.4316], ["Al", 0.4345, 0.1486, 0.5543], ["N", 0.2608, 0.7649, 0.4704], ["O", 0.5032, 0.6099, 0.4433], ["Al", 0.8869, 0.8477, 0.9323], ["Al", 0.9176, 0.0899, 0.6137], ["O", 0.8966, 0.5555, 0.7795], ["O", 0.1158, 0.5836, 0.005], ["N", 0.0432, 0.7642, 0.6919], ["N", 0.2838, 0.6481, 0.6294], ["O", 0.1672, 0.0583, 0.9768], ["Sn", 0.8182, 0.385, 0.4987], ["Sn", 0.5369, 0.695, 0.9044], ["Sn", 0.3343, 0.9693, 0.8776], ["O", 0.2194, 0.9103, 0.8334], ["N", 0.982, 0.9591, 0.8995], ["N", 0.6274, 0.1001, 0.9825], ["O", 0.1986, 0.1102, 0.887], ["Al", 0.9111, 0.3281, 0.9235], ["O", 0.3342, 0.7945, 0.6967], ["O", 0.546, 0.8177, 0.5001], ["O", 0.9966, 0.0553, 0.4561], ["Al", 0.8172, 0.578, 0.9046], ["O", 0.7438, 0.0947, 0.8059], ["Al", 0.2357, 0.8497, 0.7841], ["Al", 0.1866, 0.1235, 0.7603], ["Al", 0.9238, 0.6327, 0.6857], ["O", 0.0794, 0.5993, 0.4509], ["Sn", 0.935, 0.6202, 0.5767], ["Sn", 0.614, 0.9954, 0.4903], ["Sn", 0.9403, 0.1272, 0.7096], ["Al", 0.0394, 0.8567, 0.7404], ["O", 0.5699, 0.2126, 0.7412], ["O", 0.0474, 0.0966, 0.5792], ["O", 0.7657, 0.0403, 0.6033], ["N", 0.5666, 0.6077, 0.7961], ["O", 0.2784, 0.4129, 0.9773], ["O", 0.5408, 0.5823, 0.547], ["Al", 0.6289, 0.1465, 0.695], ["O", 0.4304, 0.3117, 0.5338], ["Sn", 0.5782, 0.4647, 0.8394]]}, "definitions": "The barrier for holes is the channel's valence edge less the insulator's, and that for electrons is the insulator's conduction edge less the channel's. By our own rule, the glass's valence edge passes over one filled level for every 20 anions, which in oxides usually puts it 0.2 to 0.7 eV under the highest, and with nitrogen can put it further. Its conduction edge passes over up to as many empty levels that are spread over fewer than ten atoms.", "notes_on_the_results": {"why_null": "Most of this design's stacks have no gap, so charge can cross their interfaces and pin the line-up. The mean barriers are left null, as are those of each stack with no gap."}, "run_times": ["r²SCAN and HSE06 on the channel's crystal in our DFT code (8 atoms): 26 s on 16 vCPUs (Intel Xeon).", "melt, quench and vibrations of the glass with PET-MAD, 6 runs (121 atoms): 2,800 to 3,407 s each on 4 vCPUs (AMD EPYC).", "r²SCAN relaxation of the glass in our DFT code, 6 runs (121 atoms): 227 to 427 s each on 16 vCPUs (AMD EPYC).", "levels of the glass in our DFT code, once with HSE06 and twice with dielectric-dependent PBE0, 6 runs (121 atoms): 263 to 874 s each on 16 vCPUs (AMD EPYC, Intel Xeon).", "melt and quench of the insulator on the channel with PET-MAD, 10 runs (238 atoms): 907 to 1,417 s each on 16 vCPUs (AMD EPYC).", "r²SCAN relaxation of the stack in our DFT code, 10 runs (238 atoms): 168 to 496 s each on 16 vCPUs (AMD EPYC, Intel Xeon)."]}